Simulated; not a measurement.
{"formula": "Mg5CdO6", "space_group": "C2/m", "property": "point defect", "of": {"defect": "interstitial O"}, "method": {"name": "r²SCAN supercell at one k-point, searched from several starting structures in PBEsol, corrected for its size, and set against HSE06's band edges", "program": "VASP 6.6.1, with our DFT code for the band edges and the permittivity, and pydefect 0.10.1 for the correction"}, "notes": ["Charges from +2 to −2 were calculated, in a supercell of 96 atoms whose images lie 10.6 Å apart. There, at one mean-value k-point, away from Γ, VASP relaxed 16 defect structures with PBEsol, and then, with r²SCAN, the best at each charge that the defect held. A relaxation stops, often at its first step in the second functional, once it is predicted to gain under 4 meV more in the first or 8 meV in the second, and that gain is counted. One that runs out of steps may have up to 50 meV left. The size correction (after Kumagai and Oba) uses a static permittivity of 12.3 to 13.0 by axis.", "The remaining notes are on the crystal's structure and ground state.", "The gap in r²SCAN is typically 20 to 30% too narrow, by our tests."], "caution": "Some of these results are doubtful; see the notes after them.", "structure": {"cell": {"a": 5.284, "b": 9.145, "c": 5.275, "beta": 109.63}, "sites": [["Mg", "2a", 0, 0, 0], ["Mg", "4g", 0, 0.3331, 0], ["Mg", "4h", 0, 0.1675, 0.5], ["Cd", "2d", 0, 0.5, 0.5], ["O", "4i", 0.2371, 0, 0.7657], ["O", "8j", 0.2373, 0.1761, 0.2434]], "relaxed_in": "r²SCAN", "starting_structure": "a calculated one from the Alexandria database"}, "values": {"host_band_gap_eV": 4.55, "stable_charges": [0, -1, -2], "further_charges_may_be_stable": true, "transition_levels": [{"charges": "0/-1", "above_valence_band_eV": 3.37, "below_conduction_band_eV": 1.18}, {"charges": "-1/-2", "above_valence_band_eV": 3.83, "below_conduction_band_eV": 0.73}], "formation_energy_with_fermi_level_at_valence_band_top_eV": {"0": 2.96, "-1": 6.33, "-2": 10.16}, "formation_energy_with_fermi_level_in_mid_gap_eV": 2.96, "growth_for_these_energies": {"favours_the_defect": "most", "chemical_potentials_from_elements_at_0_K_eV": {"O": -1.1}, "in_equilibrium_with": ["the phases into which the crystal would decompose, in its place", "O₂ gas at 1000 K and 1 bar"]}, "opposite_growth": {"chemical_potentials_from_elements_at_0_K_eV": {"O": -2.51}, "in_equilibrium_with": ["the phases into which the crystal would decompose, in its place", "elemental Cd", "solid CdO from the Materials Project"], "adds_to_formation_energy_eV": 1.41}, "unpaired_electrons": {"0": 0, "-1": 1, "-2": 0}, "capture_of_a_carrier": {"charge_before": -1, "captures": "hole", "zero_phonon_line_eV": 3.37, "relaxation_energy_eV": 2.28, "mean_phonon_energy_meV": 44, "huang_rhys_factor": 52.0, "classical_barrier_to_nonradiative_capture_eV": 0.13, "emission_peak_if_radiative_eV": 1.09, "emission_width_at_300_K_eV": 0.9}}, "ground_state": {"method": "r²SCAN", "program": "our DFT code", "energy_above_hull_meV_per_atom": 55, "magnetic_order": "none"}, "notes_on_the_results": {"notes": ["Aligned by the mean electrostatic potential, HSE06's valence-band top lies 0.81 eV below r²SCAN's, and its conduction-band bottom 0.11 eV above r²SCAN's, whose gap is 3.63 eV with the supercell's settings. Unless it is said below, a deep level stays put while those edges move, so its depth changes by that edge's shift.", "It isn't clear whether one of its orbitals shifts with a band edge from r²SCAN to HSE06, which leaves its donor level (between 4.18 and 4.55 eV below the conduction-band bottom) unsettled.", "At a charge of −2, it has 3 Mg at 1.83 to 1.98 Å and 1 Cd at 2.25 Å, and one O atom has moved 1.0 Å away from it. At a charge of −1, with one unpaired electron and 85% of the atoms' spin on two O, it has 3 Mg at 1.86 to 2.08 Å and 1 O at 1.97 Å, and one O atom has moved 1.0 Å away from it. At a charge of 0, it has 1 O at 1.47 Å, and one O atom has moved 0.7 Å away from it. At a charge of +1, with one unpaired electron, it has 1 O at 1.43 Å.", "These energies put the crystal 55 meV per atom above its competing phases of other formulas, so it is taken as level with them, which narrows the chemical potentials' range or fixes them. From its element at 0 K, whatever else that would form, it costs 1.10 eV less.", "At a charge of −1 the defect can capture a hole from the valence-band top, which frees 3.37 eV. The atoms then move, by 3.5 amu^½ Å in mass-weighted distance, and give 2.28 eV to phonons, so the emission peaks at 1.09 eV. Of that relaxation, 0.40 eV is the correction for the cell's size, mostly for the ions' polarisation beyond it. The motion and its forces are only those within the cell. By the forces that set off that motion, the phonons' mean energy is 44 meV, and so the Huang–Rhys factor is 52. That makes the band 0.74 eV wide at half its height in the cold, and 0.90 eV at 300 K. The two states' parabolas cross 0.13 eV up, which is the classical barrier to capture without light. Any error in HSE06's gap passes into these energies. Stiff modes rule the phonons' mean energy, so the Huang–Rhys factor is a lower bound. In our tests in GaN, this method's emission peaks were 0.15 to 0.9 eV too low.", "The energy at a charge of +1 turns on whether one of its orbitals shifts with a band edge from r²SCAN to HSE06, so neither that nor its levels are settled. Whether a charge more positive than 0 is stable isn't known, since that turns on an energy that this method can't give.", "These numbers aren't settled, and are only for information. With the Fermi level at the valence-band top, the formation energy came out at 4.09 eV at a charge of +2 and 2.58 eV at +1. Counted from the valence-band top, the runs put the level (+1/0) at 0.38 eV.", "O₂ is taken as no richer than at 1000 K and 1 bar, and all else is at 0 K. No growth is in equilibrium with so unstable a crystal. Its own atoms' chemical potentials are on average 0.05 eV higher than those that are used, and one element's may be many times that, which would shift the formation energies, but not the levels.", "Each charge's spin was chosen at a k-point that splits degenerate levels, and in PBEsol unless another came close there, so a higher one may be the true one. Only its likeliest places were calculated, so a lower one may have been missed. Only the nearest neighbours are listed, so longer bonds may be left out. HSE06 often makes so wide a gap too narrow, by a few tenths of an eV or, in the widest, by over 2 eV, so levels may lie further from one edge or both than is given, and one just inside the true gap may be missed. The edges' error also passes into the formation energies of charged states, and of those with a shallow or localised carrier."], "on_the_method": {"known_error": "This sort of defect wasn't checked systematically, but donors' levels deeper than 0.1 eV were 0.4 eV from measured ones on average, and anion vacancies' 0.6 eV; formation energies were 0.5 eV off for Schottky and Frenkel pairs, nearly all in halides, and a like calculation of neutral oxygen vacancies was 0.8 eV off."}}, "run_times": {"this_property": ["Our DFT code, r²SCAN single point (12 atoms, 100 k-points): 6 s on 4 vCPUs (AMD EPYC).", "Our DFT code, HSE06 single point with band energies (12 atoms, 36 k-points, bands at 1 k-point): 17 s on 16 vCPUs (AMD EPYC).", "Our DFT code, r²SCAN single point with band energies (12 atoms, 180 k-points, bands at 4 k-points): 9 s on 4 vCPUs (AMD EPYC).", "Our DFT code, r²SCAN DFPT Γ-point phonons, permittivity and Born charges with their ground state (12 atoms, 100 k-points, further k-points of its own for the field's response): 24 s on 16 vCPUs (AMD EPYC).", "pydefect, finite-size charge corrections, 16 runs: 2 to 3 s each on 4 vCPUs, summing to 44 s.", "Its runs, timed or not, include those on the perfect crystal, and any on an element, but not those behind its hull of competing phases."]}}